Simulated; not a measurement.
{"formula": "Mg2Cu2In", "space_group": "C2/m", "property": "electric field gradients and quadrupole couplings", "method": {"name": "r²SCAN", "program": "dft", "known_error": "In our tests on 74 crystals, 83 quadrupole couplings of various elements lay typically 10% from the measured ones, and within 25% four times in five, though small ones can be far off."}, "notes": ["The gradients are for atoms at rest. Vzz is the tensor's principal value of largest size. A coupling is the size of eQVzz/h, for the isotope's tabulated quadrupole moment Q (Stone, IAEA, INDC(NDS)-0833, 2021).", "Spin–orbit coupling is left out, which can move the gradients at and beside In. In our tests it moved some heavy elements' by next to nothing, and Bi's in Bi₂Se₃ by over half.", "The remaining notes are on the crystal's structure and ground state.", "The crystal's structure is within 0.1 Å of space group Immm."], "caution": "Some of these results are doubtful; see the notes after them.", "values": {"sites": {"Mg": {"Vzz_1e21_V_per_m2": -0.5, "asymmetry": 0.76, "isotope": "25Mg", "quadrupole_coupling_size_MHz": 2.42, "highest_NQR_line_MHz": 0.665}, "Cu": {"Vzz_1e21_V_per_m2": 4.42, "asymmetry": 0.58, "Vzz_axis": "at 90° to its shortest bond (to Cu)", "isotope": "63Cu", "quadrupole_coupling_size_MHz": 23.5, "highest_NQR_line_MHz": 12.4}, "In": {"Vzz_1e21_V_per_m2": 18.8, "asymmetry": 0.42, "isotope": "115In", "quadrupole_coupling_size_MHz": 350, "highest_NQR_line_MHz": 57.5}}}, "structure": {"cell": {"a": 9.295, "b": 4.313, "c": 5.305, "beta": 124.31}, "sites": [["Mg", "4i", 0.1941, 0, 0.6926], ["Cu", "4i", 0.4988, 0, 0.2736], ["In", "2a", 0, 0, 0]], "relaxed_in": "r²SCAN", "starting_structure": "a calculated one from the Alexandria database"}, "ground_state": {"method": "r²SCAN", "program": "dft", "energy_above_hull_meV_per_atom": 31, "magnetic_order": "none"}, "notes_on_the_results": {"notes": ["By Löwdin's projections, Cu's d orbitals hold 9.82 electrons, and dxy + dx²−y² − (dxz + dyz)/2 − dz² is −0.03, with z along the axis of Vzz. These counts move charge from anions to cations, so they compare only between sites with like neighbours, and to about 0.03 electron. A positive imbalance makes Vzz more positive, but uneven p orbitals, which aren't counted, often outweigh it.", "At Mg and In, a coarser mesh of k-points may change the gradient by up to a quarter, or by 0.04 × 10²¹ V/m² where it is small."]}, "run_times": {"this_property": ["r²SCAN single point with electric field gradients, 2 runs (5 atoms): 9 s (2,304 k-points) and 12 s (4,608 k-points) on 16 vCPUs (AMD EPYC).", "r²SCAN single point (5 atoms, 1,080 k-points): 79 s on 4 vCPUs (Intel Xeon).", "Together these used 11 vCPU-minutes."]}}